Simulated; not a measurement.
{"property": "how strain changes a point defect's energies", "host": "zinc-blende GaSb", "formula": "GaSb", "defect": "Fe on a site of Ga", "symbol": "Fe_Ga", "method": "Plane-wave PAW DFT, in a supercell of 256 sites with one k-point away from Γ, Gaussian smearing of 0.01 eV and no symmetry, at 0 K and without vibrations, dispersion or spin–orbit coupling. Each charge starts from its own lowest site, structure and spin, which a search of many sites, rebonded shapes and random moves had found in r²SCAN and HSE06, without strain. HSE06 relaxed the atoms to 0.005 eV/Å without strain, and to 0.01 at each strain of the series. DD-r²SCAN and r²SCAN each moved the atoms again, without strain. Each method has its own lattice and elastic constants, and its cutoff's middle is 390 eV in HSE06, 570 eV in DD-r²SCAN and 570 eV in r²SCAN. DD-r²SCAN is a dielectric-dependent global hybrid on r²SCAN, whose 6.5% of exact exchange is the inverse of r²SCAN's optical permittivity. Each relaxed cell was searched for lower electronic states, with an open shell's net spin held. A strained one starts from the unstrained structure and magnetic order, so another form may come lower under strain. Dipoles come from the stress less the perfect supercell's, averaged over the defect's own symmetry. Charged formation energies have Kumagai and Oba's correction, with r²SCAN's static permittivity and its slope in the strain. Their dipoles take the band edge's own slope, in place of the program's estimated offset.", "known_error": "Against measurements, and as a share of their mean size, HSE06 missed the volumes of 12 dopants in Si, Ge, GaAs and diamond by 20% on average, the pressure shifts of 16 levels in Si, Ge, GaAs and InP by 19%, and the traceless dipoles of 6 defects in Si and diamond by 26%, with every clear sign right. Most of those levels' shifts are largely the band's own. No other host was checked, and so no oxide or nitride.", "definitions": "Strain and stress are positive in tension. The conventional cell's a lies along x and its b in the plane of x and y, and tensors are listed as xx, yy, zz, yz, xz and xy. The elastic dipole is minus the formation energy's slope in the strain, with the atoms' chemical potentials fixed. The relaxation volume is that energy's slope in the pressure, where 1 Å³ is 6.24 meV/GPa. It's the crystal's change of volume at a fixed number of sites. An atom's listed neighbours are only its nearest, and may leave out bonds that are over about a tenth longer. A charged defect's values depend on where its electrons go, and have the Fermi level tied to the valence band's top unless they name the conduction band. Where a strain splits either edge, dipoles and slopes take its mean, while the series takes the highest valence state and the lowest conduction one. Under biaxial strain the crystal is a film on the named plane with a free face, and under uniaxial stress a bar along the named direction with free sides, both by linear elasticity. Planes or directions that are alike in HSE06 are listed apart where another method tells them apart. They may be alike only by chance. Otherwise that method's state has less symmetry, or a slight distortion was averaged away in HSE06, and then which of them is singled out is arbitrary.", "notes": ["At some strains the program doubted the state or energy of the charge -1 (changed_orbitals)."], "host_crystal": {"space_group": "F-43m", "a_b_c_Å": {"DD-r²SCAN": [6.122, 6.122, 6.122], "r²SCAN": [6.132, 6.132, 6.132]}, "volume_per_atom_Å3": {"DD-r²SCAN": 28.68, "r²SCAN": 28.82}, "bulk_modulus_GPa": {"DD-r²SCAN": 55, "r²SCAN": 54}, "band_gap_eV": {"DD-r²SCAN": 0.73, "r²SCAN": 0.42}, "gap_under_pressure_meV_per_GPa": {"DD-r²SCAN": 144.9, "r²SCAN": 141.1}}, "states": [{"charge": -1, "net_spin_μB": 4, "elastic_dipole_eV": {"DD-r²SCAN": [-0.9, -0.9, 0.0, 0.0, 0.0], "r²SCAN": [-1.4, -0.3, -1.4, 0.0, 0.0, 0.0]}, "relaxation_volume_Å3": {"DD-r²SCAN": -1.6, "r²SCAN": -3.1}, "relaxation_volume_with_the_Fermi_level_at_the_conduction_band_Å3": {"DD-r²SCAN": -24.9, "r²SCAN": -25.7}}], "agreement_of_the_methods": "Each of the defect's volumes and slopes has 3 methods. Of the 4 that aren't close to zero, they differ on the sign of 3 (the volume of the charge -1, the biaxial slope for the charge -1 on (0 1 0) and the uniaxial slope for the charge -1 on [1 0 -1]), and their range is a median 103% of the largest size.", "run_times": ["HSE06 relaxation and search for lower states of the perfect supercell, in the DFT code (256 atoms): 101 s on one H100.", "HSE06 relaxation and search for lower states, in the DFT code (256 atoms): 287 s on one H100.", "HSE06 relaxations and searches for lower states under strain of the perfect supercell, in the DFT code, 3 runs (256 atoms): 193 to 376 s each on one H100.", "HSE06 relaxations and searches for lower states under strain, in the DFT code (256 atoms): 2,419 s on one H100.", "DD-r²SCAN relaxation and search for lower states of the perfect supercell, in the DFT code (256 atoms): 174 s on one H200.", "DD-r²SCAN relaxation and search for lower states, in the DFT code (256 atoms): 495 s on one H100.", "r²SCAN relaxation and search for lower states of the perfect supercell, in the DFT code (256 atoms): 449 s on 32 vCPUs (AMD EPYC).", "r²SCAN relaxation and search for lower states, in the DFT code, in which at least one calculation stopped for want of memory (256 atoms): 2,898 s on 32 vCPUs (AMD EPYC 9755).", "r²SCAN relaxation and search for lower states, in the DFT code (256 atoms): 2,557 s on 32 vCPUs (Intel Xeon)."]}